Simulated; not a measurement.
{"formula": "GeTe", "space_group": "R3m", "property": "point defect", "of": {"defect": "As on Ge's site"}, "method": {"name": "HSE06 supercell at one k-point, with the atoms relaxed from where r²SCAN+rVV10 left them after a search in PBEsol, and corrected for its size, with r²SCAN+rVV10's changes of energy in a larger supercell of 100 atoms", "program": "VASP 6.6.1, with our DFT code for the band gap and the permittivities, and pydefect 0.10.1 for the correction", "known_error": "Twenty donors' levels were 0.13 eV from measured ones on average, but the eight deeper than 0.1 eV were 0.3 off and the worst 1.2; those tests had no larger supercell and no relaxation in the hybrid."}, "notes": ["Charges from +1 to −1 were calculated, in a supercell of 50 atoms whose images lie 10.8 Å apart. There, at one mean-value k-point, away from Γ, VASP relaxed eleven defect structures with PBEsol, and then, with r²SCAN+rVV10, the best at each charge that the defect held. A relaxation stops, often at its first step in the second functional, once it is predicted to gain under 4 meV more in the first or 8 meV in the second, and that gain is counted. One that runs out of steps may have up to 50 meV left. The size correction (after Kumagai and Oba) uses a static permittivity of 39 to 104 by axis.", "Only the nearest neighbours are listed, so longer bonds may be left out.", "The remaining notes are on the crystal's structure and ground state.", "A real form can lie above another if it is made at high pressure or temperature. DFT can also misrank two forms, as r²SCAN puts rutile above anatase, and hcp Co above bcc.", "Without spin–orbit coupling, a narrow gap in r²SCAN+rVV10 of a compound of Sb, Te, Hg or Tl can be too wide as well as too narrow."], "caution": "Some of these results are doubtful; see the notes after them.", "values": {"host_band_gap_eV": 0.73}, "structure": {"cell": {"a": 4.172, "c": 10.81}, "sites": [["Ge", "3a", 0, 0, 0], ["Te", "3a", 0, 0, 0.4677]], "relaxed_in": "r²SCAN+rVV10", "starting_structure": "a calculated one from the Materials Project"}, "ground_state": {"method": "r²SCAN+rVV10", "program": "our DFT code", "energy_above_hull_meV_per_atom": 24, "magnetic_order": "none"}, "notes_on_the_results": {"notes": ["VASP then relaxed the perfect cell and three of the defect's structures in HSE06, on the same lattice but without dispersion forces. The perfect cell's atoms moved by up to 0.01 Å, which gained 0.02 eV, and the defect's structures were given the same moves beforehand. The valence-band top is the perfect cell's highest level, moved by r²SCAN's step from its k-point to the true top, and the gap of 0.7 eV is HSE06's by our DFT code. These values leave out spin–orbit coupling, which narrows the ground state's gap by 0.08 eV.", "A charge of −1 isn't counted, since its last carriers may belong to the host, and stay near the defect only in so small a cell. But it may be a real state of the defect.", "With r²SCAN+rVV10, VASP also relaxed the states that are stable or nearly so in a larger supercell, of 100 atoms whose images lie 14.0 Å apart, and corrected them likewise. That changed their energies by −0.06 eV at +1, +0.05 eV at 0 and +0.11 eV at −1. HSE06 wasn't run in that cell, and its energies at those charges are given the same changes. A still larger cell might move a level by up to as much again, either way.", "As the Fermi level rises through the gap, the defect's charge seems to go from +1 to −1. (+1/−1) isn't settled, and came out 0.70 eV above the valence-band top and 0.02 eV below the conduction-band bottom. It takes more than one electron at once, but there the charge 0 lies 0.01 eV higher, so near that a negative U isn't shown.", "Counting from the valence-band top, the study from r²SCAN+rVV10's energies, in the same gap, has (+1/0) at 0.58 eV.", "At a charge of +1, it has 6 Te at 2.69 to 3.31 Å, where Ge had 6 Te at 2.80 to 3.24 Å. At a charge of −1, it has 6 Te at 2.77 to 3.20 Å, where Ge had 6 Te at 2.80 to 3.24 Å.", "The defect's own relaxation in HSE06 gained 0.01 eV at +1, 0.02 eV at 0 and 0.04 eV at −1.", "The remaining notes are on the crystal's structure and ground state.", "The crystal lies 24 meV per atom above another structure of this formula, one from Alexandria in space group R-3m, whose strongest bonds, judged by their lengths, form layers."]}, "run_times": {"this_property": ["Our DFT code, r²SCAN single point, 2 runs (2 atoms): 4 s (9×9×9 k-mesh) and 7 s (196 k-points) on 4 vCPUs (Intel Xeon).", "Our DFT code, r²SCAN single point with band energies, 4 runs (2 atoms): from 4 s (432 k-points, bands at 45 k-points) to 12 s (432 k-points, bands at 249 k-points) on 4 vCPUs, summing to 24 s.", "Our DFT code, HSE06 single point with band energies (2 atoms, 7×7×7 k-mesh, bands at 8 k-points): 24 s on 16 vCPUs (AMD EPYC).", "Our DFT code, r²SCAN DFPT Γ-point phonons, permittivity and Born charges with their ground state (2 atoms, 9×9×9 k-mesh, 18×18×18 k-mesh for the density and further k-points of its own for the field's response): 2.0 min on 4 vCPUs (AMD EPYC).", "pydefect, finite-size charge corrections, 14 runs: 2 to 3 s each on 4 vCPUs, summing to 30 s.", "Its runs, timed or not, include those on the perfect crystal, and the semilocal search for the defect's structures."]}}